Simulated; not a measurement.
{"formula": "Y2Zr2O7", "space_group": "C2/m", "property": "elastic stiffness", "method": {"name": "r²SCAN, from the stresses under strains of about 1% with the atoms relaxed, at 0 K", "program": "dft", "known_error": "In our tests of r²SCAN on semiconductors and insulators without moments, the bulk modulus was typically 6% from the measured one (167 crystals), and the shear modulus 4%, mostly too high (57)."}, "notes": ["The constants are the independent ones, in Voigt's notation, with x along a and y in the plane of a and b.", "The first three moduli are a polycrystal's, as Hill's means of Reuss's and Voigt's bounds, and they give the sound speeds and the Debye temperature. The hydrostatic bulk modulus is a single crystal's, in the limit of zero pressure. The minimum conductivity is Cahill's estimate of what vibrations alone would carry in the same solid fully disordered, at high temperature, and isn't the crystal's.", "An elastically stable crystal can still have unstable vibrations.", "The remaining notes are on the crystal's structure and ground state.", "The gap in r²SCAN is typically 20 to 30% too narrow, by our tests."], "caution": "Some of these results are doubtful; see the notes after them.", "structure": {"cell": {"a": 6.941, "b": 9.44, "c": 5.564, "beta": 99.84}, "sites": [["Y", "4g", 0, 0.3087, 0], ["Zr", "4i", 0.2569, 0, 0.4007], ["O", "2c", 0, 0, 0.5], ["O", "4i", 0.442, 0, 0.7315], ["O", "8j", 0.2328, 0.1742, 0.2009]], "relaxed_in": "r²SCAN", "starting_structure": "a calculated one from the Materials Project"}, "values": {"bulk_modulus_GPa": 106, "shear_modulus_GPa": 23.2, "young_modulus_GPa": 64.8, "poisson_ratio": 0.4, "elastically_stable": true, "elastic_constants_GPa": {"C11": 274, "C12": 99.8, "C13": 98.2, "C22": 118, "C23": 74.6, "C33": 165, "C44": 12.6, "C55": 47.6, "C66": 39.9, "C15": -15.8, "C25": 31.8, "C35": 4.0, "C46": 20.3}, "density_g_per_cm3": 4.37, "hydrostatic_bulk_modulus_GPa": 89.5, "bulk_modulus_bounds_GPa": [89.5, 123], "shear_modulus_bounds_GPa": [7.3, 39.0], "universal_anisotropy_index": 22, "bulk_over_shear_modulus": 4.57, "young_moduli_along_x_y_z_GPa": [140, 43.7, 109], "linear_compressibilities_along_x_y_z_per_TPa": [-1.3, 9.99, 2.49], "longitudinal_sound_speed_km_per_s": 5.6, "transverse_sound_speed_km_per_s": 2.3, "mean_sound_speed_km_per_s": 2.61, "debye_temperature_K": 306, "minimum_lattice_thermal_conductivity_W_per_m_K": 0.88}, "ground_state": {"method": "r²SCAN", "program": "dft", "energy_above_hull_meV_per_atom": 127, "magnetic_order": "none"}, "notes_on_the_results": {"notes": ["The crystal is so anisotropic that its polycrystal's moduli are only a rough guide. The stiffness against a strain in the proportions ε₄ = 1, ε₆ = −0.5 is so near zero that a small error could make the crystal unstable.", "The remaining notes are on the crystal's structure and ground state.", "Another structure of this formula, one from the Materials Project in space group Fd-3m, lies 73 meV per atom below the crystal."]}, "run_times": {"this_property": ["r²SCAN relaxation in a fixed cell for the elastic constants, 9 runs (11 atoms, 96 k-points): from 7 s (2 steps) to 13 s (5 steps) on 16 vCPUs (AMD EPYC), summing to 97 s."]}}